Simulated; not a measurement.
{"molecule": "SeHCl", "what": "The cross section and rate for the ionisation of chlorohydridoselenium by electrons, with its polarisability, in the gas", "formula": "HClSe", "about": "Each species is calculated as one molecule in vacuum, in its lowest form found. Molecules are chosen to fill series, and some have never been made.", "series": ["The ions of MHCl, in the gas", "The ions of SeClX, in the gas", "The ions of SeHX, in the gas", "The ions of SeH₂₋ₙClₙ, in the gas"], "method": {"structure": "The lowest form found of the neutral, a singlet, from starts that the learned potential OrbMol-v2 proposed. It was relaxed in ωB97X-D3(BJ), in PySCF.", "cross_section": "The binary-encounter-Bethe (BEB) model of Kim and Rudd (Phys. Rev. A 50, 3954), a formula with no fitted constant, on the binding and kinetic energies of Hartree–Fock orbitals from PySCF 2.15.1. Those are in def2-TZVP. The level with the largest share (94%) of the orbital that ωB97X-D3(BJ)'s ion lacks is moved to ωB97M-V's vertical ionisation energy, as is any that lies above that, and the others keep Hartree–Fock's energies, which are often too deep. The rates depend strongly on those levels, so they're rougher than the peak. It's the total over all the ions that a collision gives, but leaves out excitation followed by autoionisation. Orbitals of like energies are listed together. Atoms beyond Ne have that basis uncontracted, and SBKJC core potentials, after Huo and Kim (Chem. Phys. Lett. 319, 576). Ionisation from those cores is left out.", "on_G₀W₀'s_levels": "The same sum, on ωB97X-D3(BJ)'s orbitals in that basis, with their binding energies from PySCF's G₀W₀ (density-fitted, by analytic continuation), and with no level moved. Each estimates a band of the photoelectron spectrum, without spin–orbit coupling, though beyond about 20 eV a real band often breaks up into satellites. Levels that DFT puts deeper than 40 eV only keep DFT's energies, and are marked so. A level's make-up is Löwdin's, in the free atoms' orbitals.", "dipole_and_polarisability": "ωB97M-V without its VV10 term, in PySCF, with all electrons in x2c-TZVPPall and diffuse functions. The polarisability is the electronic part alone, from the dipole in small static fields."}, "checks_against_measurements": ["On 13 measured peak cross sections of main-group molecules (etchants, CO2 and halides of Si, Ga, Ge and Sn), BEB on Hartree–Fock's levels is off by a mean of 1.54 Å² (20.6%), and it misses the limits that were set beforehand (20% in values, 50% in their differences, and 85% of those with the right sign). Its mean signed error is -9.8%, and its largest is 3.71 Å². Its differences between related molecules are 38% off, and 10 of the 11 that are clearly not zero have the right sign. On those 13, BEB on G₀W₀'s levels is off by 22.7%, and misses the limits too. On 7 more (alcohols, oxides of nitrogen and C2H2), which are too few to judge, the two are off by 12.5% and 20.6%, or 16.1% and 19.5% with a rough value for SiMe4.", "The rates, and the cross sections away from the peak, aren't checked.", "On 240 measured photoelectron bands up to 20 eV, of 50 small closed-shell molecules with no metal (matched in order), G₀W₀ is off by a mean of 0.24 eV (1.6%) and at most 1.0 eV, which passes the limit of 3% that was set beforehand. On 58 measured first bands of closed shells, many with heavy atoms, G₀W₀ is off by a mean of 0.15 eV (1.3%) and at most 0.5 eV, which passes the limit of 3% that was set beforehand. Radicals' aren't checked.", "On 16 measured polarisabilities (of hydrides, halides, three metallocenes and OsO4), ωB97M-V is off by a mean of 0.31 Å³ (3.6%), which passes the limit of 6% that was set beforehand, as do its trends. It had no case like this one, so this counts as unchecked."], "vertical_ionisation_energy_eV": {"ωB97M-V": 9.53, "PBE0-D3(BJ)": 9.46, "r²SCAN-D4": 9.4, "B2GP-PLYP-D3(BJ)": 9.48, "CCSD(T)": 9.56}, "Hartree–Fock_orbitals_[binding_eV,kinetic_eV,electrons]": [[9.7, 18.6, 2, "moved to the ionisation energy"], [12.2, 22.7, 2], [13.6, 20.5, 2], [14.0, 20.1, 2], [15.7, 17.9, 2], [24.9, 14.0, 2], [30.5, 12.9, 2]], "BEB_cross_section_Å²": {"10 eV": 0.0926, "12 eV": 0.499, "15 eV": 1.47, "20 eV": 3.44, "30 eV": 5.82, "50 eV": 7.52, "70 eV": 7.66, "100 eV": 7.2, "200 eV": 5.41, "500 eV": 3.03, "1000 eV": 1.8}, "its_peak": {"eV": 64, "Å²": 7.69}, "BEB_rate_coefficient_for_Maxwellian_electrons_m³_per_s": {"kT = 2 eV": {"value": 2.7e-16, "with_the_methods'_highest_and_lowest_ionisation_energies": [2.6e-16, 2.9e-16]}, "kT = 3 eV": {"value": 2e-15, "with_the_methods'_highest_and_lowest_ionisation_energies": [2e-15, 2.1e-15]}, "kT = 5 eV": {"value": 1.2e-14, "with_the_methods'_highest_and_lowest_ionisation_energies": [1.2e-14, 1.3e-14]}, "kT = 10 eV": {"value": 6e-14, "with_the_methods'_highest_and_lowest_ionisation_energies": [6e-14, 6.1e-14]}}, "on_G₀W₀'s_levels": {"G₀W₀_levels_[binding_eV,kinetic_eV,electrons,make-up]": [[9.5, 19.2, 2, "76% Se 4p, 24% Cl 3p"], [11.8, 23.3, 2, "77% Cl 3p"], [12.8, 20.2, 2, "76% Cl 3p, 23% Se 4p"], [13.6, 19.6, 2, "48% Cl 3p, 39% Se 4p"], [15.0, 18.2, 2, "40% Se 4p, 32% Cl 3p"], [22.2, 14.5, 2, "54% Se 4s, 25% Cl 3s"], [26.3, 12.7, 2, "66% Cl 3s, 22% Se 4s"]], "BEB_cross_section_Å²": {"10 eV": 0.095, "12 eV": 0.519, "15 eV": 1.66, "20 eV": 3.77, "30 eV": 6.36, "50 eV": 8.12, "70 eV": 8.23, "100 eV": 7.7, "200 eV": 5.75, "500 eV": 3.21, "1000 eV": 1.9}, "its_peak": {"eV": 62, "Å²": 8.27}, "BEB_rate_coefficient_for_Maxwellian_electrons_m³_per_s": {"kT = 2 eV": 2.9e-16, "kT = 3 eV": 2.2e-15, "kT = 5 eV": 1.4e-14, "kT = 10 eV": 6.5e-14}, "agreement": "Its first level, at 9.51 eV, is within 1% of ωB97M-V's vertical ionisation energy. Its peak is 8% above that on Hartree–Fock's levels, and its rate at kT = 3 eV is 10% above theirs."}, "in_ωB97M-V": {"dipole_moment_D": 1.45, "mean_polarisability_Å³": 6.54}, "atoms_in_ωB97X-D3(BJ)_Å": "Se 0.000 0.000 0.000; H -0.342 -0.295 1.394; Cl 1.776 -1.222 -0.010", "run_times": ["ωB97X-D3(BJ) relaxations of a neutral species, with its vibrations, and its single points in four functionals and with spin–orbit coupling, and its ions at that structure, its Hartree–Fock orbitals and its dipole in small fields, in PySCF (3 atoms): 77 s on 4 vCPUs (AMD EPYC).", "ωB97X-D3(BJ) single points of a neutral and its cation, with the neutral's Hartree–Fock orbitals and G0W0 levels, in PySCF (3 atoms): 22 s on 4 vCPUs (Intel Xeon)."]}